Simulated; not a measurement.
{"formula": "Zr4CuC2", "space_group": "Cmcm", "property": "plasma frequency and Fermi velocity", "method": {"name": "r²SCAN", "program": "The DFT code and BoltzTraP2 26.3.1", "known_error": "In our tests on 28 metals, its plasma frequencies missed the measured ones by 13% in the median and were mostly too high, most of all in the magnets Fe and FeSn, at 1.7 and 2.6 times the measured."}, "notes": ["BoltzTraP2 interpolated the bands from 2877 irreducible k-points. The sums over the Fermi surface are at 300 K, without spin–orbit coupling. The plasma frequency is Drude's, unscreened. All electrons are taken to have one mean free path λ, which isn't calculated. Correlations that make electrons heavier are left out."], "structure": {"cell": {"a": 3.384, "b": 11.214, "c": 11.868}, "sites": [["Zr", "4a", 0, 0, 0], ["Zr", "4c", 0, 0.4337, 0.25], ["Zr", "8f", 0, 0.2645, 0.6091], ["Cu", "4c", 0, 0.1131, 0.25], ["C", "8f", 0, 0.3636, 0.0599]], "relaxed_in": "r²SCAN", "starting_structure": "a calculated one from the Alexandria database"}, "values": {"plasma_frequency_eV": 2.41, "rms_fermi_velocity_1e5_m_per_s": 2.38, "resistivity_times_mean_free_path_1e-16_ohm_m2": 22.4, "lowest_plasma_frequency_eV": 1.83, "highest_plasma_frequency_eV": 3.23, "resistivity_times_mean_free_path_along_best_axis_1e-16_ohm_m2": 13.6, "resistivity_times_mean_free_path_along_worst_axis_1e-16_ohm_m2": 33.7}, "ground_state": {"method": "r²SCAN", "program": "dft", "energy_above_hull_meV_per_atom": 36, "magnetic_order": "none"}, "notes_on_the_results": {"notes": ["The plasma frequency is 3.23 eV along a, 1.92 along b and 1.83 along c, with a root mean square of 2.41. On their own k-mesh, these sums have 0.63 states per eV and atom at the Fermi level.", "The resistivity times λ is 13.6 × 10⁻¹⁶ Ω m² along a, 32.5 along b and 33.7 along c, with a harmonic mean of 22.4."]}, "run_times": {"this_property": ["r²SCAN single point with band energies, 11 runs (14 atoms, 192 k-points): from 12 s (bands at 68 k-points) to 49 s (bands at 959 k-points) on 16 vCPUs, summing to 5.5 min.", "BoltzTraP2, band interpolation and Boltzmann transport, 5 runs (14 atoms, 8 bands): from 4 s (68 irreducible k-points) to 58 s (2,877 irreducible k-points) on 4 vCPUs (AMD EPYC), summing to 82 s.", "Together these used 94 vCPU-minutes."]}}